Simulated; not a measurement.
{"guest": "Pt", "face": "CoAl(110)", "about": "Pt in place of Al, from the face inwards. That bears on whether it gathers at the face of a growing film of CoAl, or is buried in it. The face was cut from the crystal with a = 2.84 Å, with Al and Co outermost. It's the face that NiAl and RhAl have lowest in rev-vdW-DF2, and its surface energy is 5% above that of CoAl's own lowest, (210), at the middle of the film's range of chemical potentials. In r²SCAN+rVV10 a thinner clean slab has a lower magnetic state, which isn't used.", "method": "Plane-wave PAW DFT in VASP 6.6.1, with its usual datasets at 450 eV. rev-vdW-DF2 made the structures, from the proposals of the learned potential PET-MAD. RPBE, BEEF-vdW and r²SCAN+rVV10 are single points on those, with all lengths scaled to each one's own lattice. The face is an ideal one, in a small cell with no other defect, and energies are electronic unless they say otherwise. The slab is Al36Co36, 10.1 Å thick with its lowest 24 atoms held, in a cell of 0.68 nm² by 23.5 Å. Its k-mesh is 3×3 for structures and 4×4 shifted for energies, which are extrapolated from a Gaussian smearing of 0.2 eV, and have a dipole correction. The slab's runs have no spin, and each state was tested for a magnet from one start in rev-vdW-DF2. Against rev-vdW-DF2's, lengths are +1.3% in RPBE, +0.7% in BEEF-vdW, -0.7% in r²SCAN+rVV10. The guest is counted from solid Pt, and the atom that it replaces from solid Al, which needn't be in equilibrium with this compound.", "search": "One Al atom was replaced in each of 3 of its planes. At each site, PET-MAD relaxed 32 starts up to 1.5 Å off the site, and DFT the lowest one or two that stayed within 2.4 Å of it and left the other atoms on theirs. Any structure in which whole planes of the film had slid was set aside, even if lower, since these values are for the unfaulted film. The guest may be lower between the atoms, on top of the face, or where a neighbour has filled the site, none of which is sought here, and nor is any barrier.", "known_errors": ["Our check against measurements, mostly quoted ones, had only lone atoms in pure metals, with no halogen and only two on a lattice site. It added the interstitials' zero-point energies. For the deepest H's energy against the enthalpy of solution in the bulk, in 14 cases (H), rev-vdW-DF2 was off by a mean 0.11 eV (24% of their mean size), and by 21% in the changes between them, which met our mark. The first figure is 42% in RPBE, 52% in BEEF-vdW and 23% in r²SCAN+rVV10. For the face's state against the deepest, beside the enthalpy of segregation, in 15 cases (C, S, Si and H), rev-vdW-DF2 was off by a mean 0.29 eV (23% of their mean size), and by 56% in the changes between them, which missed our mark. The first figure is 25% in RPBE, 25% in BEEF-vdW and 30% in r²SCAN+rVV10. Those on a lattice site were off by 0.70 eV (50%) and 0.75 eV (79%), against measurements that we had marked beforehand as weak.", "In random samples, the differences between a case's states and tops moved by a mean 0.01 eV (1% of their mean size) and at most 0.10 eV, in 174 cases, with two more k-points each way in rev-vdW-DF2. Lone atoms' formation energies then moved by a mean 0.01 eV (1% of their mean size) and at most 0.14 eV, in 171 cases. The Bader charges' grid wasn't tested.", "Our DFT code, a second code with its own datasets, differed on the energies between states and tops by a mean 0.02 eV (1% of their mean size) and at most 0.14 eV, in 122 cases, and in r²SCAN+rVV10 by a mean 0.02 eV (1% of their mean size) and at most 0.15 eV, in 122 cases. It didn't repeat the formation energies.", "On lattice sites, a larger slab moved those differences in rev-vdW-DF2 by a mean 0.11 eV (13% of their mean size) and at most 0.53 eV, in 18 cases, and the formation energies by a mean 0.09 eV (5% of their mean size) and at most 0.59 eV, in 20 cases.", "Between the atoms, a larger slab moved those differences in rev-vdW-DF2 by a mean 0.08 eV (4% of their mean size) and at most 0.37 eV, in 9 cases, and the formation energies by a mean 0.05 eV (4% of their mean size) and at most 0.20 eV, in 9 cases.", "With three times the starts, on the same potential, 1 of 119 states and 1 of 15 tops were new or over 0.05 eV lower."], "sites": [{"site_under_the_outermost_atoms_Å": 0.0, "the_guest_lies": "in the site", "formation_energy_eV": {"rev-vdW-DF2": 1.15, "RPBE": 0.93, "BEEF-vdW": 1.06, "r²SCAN+rVV10": 1.27, "range": "0.34 eV, 31% of their mean size", "signs": "agree"}, "energy_over_that_at_4.1_Å_eV": {"rev-vdW-DF2": -0.67, "RPBE": -0.78, "BEEF-vdW": -0.84, "r²SCAN+rVV10": -0.97, "range": "0.30 eV, 37% of their mean size", "signs": "agree"}, "in_rev-vdW-DF2": {"move_off_the_site_Å": 0.02, "height_over_the_clean_face's_outermost_atoms_Å": -0.02, "nearest_neighbours_Å": {"Co": [2.5, 2.5, 2.51, 2.51, 2.56, 2.56], "Al": [2.74, 2.74, 2.92, 2.92]}, "bader_charge_e": -1.01, "largest_move_of_a_film_atom_Å": 0.1, "it_and_its_neighbours_Å": "Pt 0.00 0.00 -0.02; Co -2.41 0.63 -0.21; Co 2.41 -0.63 -0.21; Co 1.48 2.01 -0.20; Co -1.48 -2.02 -0.20; Co 0.47 -1.33 -2.15; Co -0.47 1.33 -2.15; Al -0.92 2.58 0.01; Al 0.92 -2.58 0.02; Al -1.90 -0.67 -2.13; Al 1.90 0.67 -2.13"}}, {"site_under_the_outermost_atoms_Å": 2.1, "the_guest_lies": "in the site", "formation_energy_eV": {"rev-vdW-DF2": 1.63, "RPBE": 1.53, "BEEF-vdW": 1.72, "r²SCAN+rVV10": 2.01, "range": "0.48 eV, 28% of their mean size", "signs": "agree"}, "energy_over_that_at_4.1_Å_eV": {"rev-vdW-DF2": -0.19, "RPBE": -0.18, "BEEF-vdW": -0.17, "r²SCAN+rVV10": -0.22, "range": "0.05 eV, 26% of their mean size", "signs": "agree"}, "in_rev-vdW-DF2": {"move_off_the_site_Å": 0.05, "height_over_the_clean_face's_outermost_atoms_Å": -2.07, "nearest_neighbours_Å": {"Co": [2.46, 2.46, 2.5, 2.5, 2.51, 2.51, 2.55, 2.55], "Al": [2.83, 2.83, 2.84, 2.84, 2.84, 2.84]}, "bader_charge_e": -1.11, "largest_move_of_a_film_atom_Å": 0.13, "it_and_its_neighbours_Å": "Pt 0.00 0.00 -2.07; Co -0.51 1.45 -0.14; Co 0.51 -1.45 -0.14; Co 1.42 2.06 -2.12; Co -1.42 -2.06 -2.12; Co 2.40 -0.71 -2.12; Co -2.41 0.71 -2.12; Co 0.48 -1.37 -4.16; Co -0.48 1.37 -4.16; Al 1.87 0.66 -4.09; Al -1.87 -0.66 -4.09; Al -1.86 -0.65 -0.02; Al 1.86 0.65 -0.02; Al -0.95 2.68 -2.12; Al 0.95 -2.68 -2.12"}}, {"site_under_the_outermost_atoms_Å": 4.1, "the_guest_lies": "in the site", "formation_energy_eV": {"rev-vdW-DF2": 1.82, "RPBE": 1.72, "BEEF-vdW": 1.9, "r²SCAN+rVV10": 2.23, "range": "0.51 eV, 27% of their mean size", "signs": "agree"}, "in_rev-vdW-DF2": {"move_off_the_site_Å": 0.04, "height_over_the_clean_face's_outermost_atoms_Å": -4.08, "nearest_neighbours_Å": {"Co": [2.51, 2.51, 2.52, 2.52, 2.52, 2.52, 2.53, 2.53], "Al": [2.79, 2.79, 2.81, 2.81, 2.84, 2.84]}, "bader_charge_e": -1.21, "largest_move_of_a_film_atom_Å": 0.1, "it_and_its_neighbours_Å": "Pt 0.00 0.00 -4.08; Co -0.49 1.38 -2.05; Co 0.49 -1.38 -2.05; Co 1.45 2.06 -4.13; Co -1.45 -2.06 -4.13; Co 2.42 -0.69 -4.13; Co -2.42 0.69 -4.13; Co 0.48 -1.36 -6.16; Co -0.48 1.36 -6.16; Al 1.87 0.66 -2.12; Al -1.87 -0.66 -2.12; Al -0.94 2.65 -4.10; Al 0.94 -2.65 -4.10; Al 1.87 0.66 -6.11; Al -1.87 -0.66 -6.12"}}], "doubts": ["Some of these results are doubtful; see the notes after them."], "notes_on_the_results": {"doubts": ["The state at 4.1 Å may be a magnet, as its test with spin gave no usable energy."]}, "run_times": ["a search with the learned potential PET-MAD, 4 runs (72 atoms): 40 to 66 s each on 16 vCPUs (AMD EPYC, Intel Xeon).", "rev-vdW-DF2 single point on a slab in our DFT code, 4 runs (72 atoms): 25 to 46 s each on 16 vCPUs (AMD EPYC, Intel Xeon).", "r²SCAN+rVV10 single point on a slab in our DFT code, 4 runs (72 atoms): 86 to 199 s each on 16 vCPUs (AMD EPYC, Intel Xeon)."]}